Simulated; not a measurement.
{"formula": "GaAl7O12", "space_group": "R-3", "property": "point defect", "of": {"defect": "Al on Ga's site"}, "method": {"name": "HSE06 supercell at one k-point, with the atoms relaxed from where r²SCAN left them after a search in PBEsol, and corrected for its size, with r²SCAN's changes of energy in a larger supercell of 160 atoms", "program": "VASP 6.6.1, with our DFT code for the band gap and the permittivities, and pydefect 0.10.1 for the correction", "known_error": "This sort of defect wasn't checked systematically, but donors' levels deeper than 0.1 eV were 0.3 eV from measured ones on average, and anion vacancies' 0.5 eV; those tests had no larger supercell and no relaxation in the hybrid."}, "notes": ["Charges from +2 to −2 were calculated, in a supercell of 80 atoms whose images lie 9.6 Å apart. There, at one mean-value k-point, away from Γ, VASP relaxed 24 defect structures with PBEsol, and then, with r²SCAN, the best at each charge that the defect held. A relaxation stops, often at its first step in the second functional, once it is predicted to gain under 4 meV more in the first or 8 meV in the second, and that gain is counted. One that runs out of steps may have up to 50 meV left. The size correction (after Kumagai and Oba) uses a static permittivity of 9.6 to 12.0 by axis.", "An electron that might trap itself beside it wasn't sought.", "The remaining notes are on the crystal's structure and ground state.", "The gap in r²SCAN is typically 20 to 30% too narrow, by our tests."], "caution": "Some of these results are doubtful; see the notes after them.", "structure": {"cell": {"a": 9.575, "c": 13.056}, "sites": [["Ga", "6c", 0, 0, 0.1435], ["Al", "6c", 0, 0, 0.3511], ["Al", "18f", 0.0017, 0.5011, 0.1475], ["Al", "18f", 0.0024, 0.5004, 0.3514], ["O", "18f", 0.0005, 0.347, 0.7513], ["O", "18f", 0.0025, 0.1565, 0.2523], ["O", "18f", 0.0138, 0.179, 0.5833], ["O", "18f", 0.0139, 0.8276, 0.0815]], "relaxed_in": "r²SCAN", "starting_structure": "an ordered model of a disordered alloy, made by putting other elements into a structure from the Materials Project or the Crystallography Open Database and relaxing it with the learned potential PET-OMat"}, "values": {"stable_charges": null, "transition_levels": null}, "ground_state": {"method": "r²SCAN", "program": "our DFT code", "energy_above_hull_meV_per_atom": 8, "magnetic_order": "none"}, "notes_on_the_results": {"notes": ["VASP then relaxed the perfect cell and five of the defect's structures in HSE06, on the same lattice. The perfect cell's atoms moved by up to 0.01 Å, which gained 0.01 eV, and the defect's structures were given the same moves beforehand. The valence-band top is the perfect cell's highest level, moved by r²SCAN's step from its k-point to the true top. The gap of 7.45 eV is HSE06's by our DFT code on r²SCAN's structure, plus the 0.05 eV by which relaxing widened it at the cell's k-point.", "With r²SCAN, VASP also relaxed the states that are stable or nearly so in a larger supercell, of 160 atoms whose images lie 11.9 Å apart, and corrected them likewise. That changed their energies by 0.00 eV at +1, 0.00 eV at 0, +0.05 eV at −1 and +0.16 eV at −2. HSE06 wasn't run in that cell, and its energies at those charges are given the same changes.", "Its levels in HSE06 aren't settled, since the study in r²SCAN, with self-interaction taken out, traps a hole on it, and the hybrid binds it less than that study does, and by under 0.6 eV if at all, starting from a structure from that study.", "Counting from the valence-band top, the study from r²SCAN's energies, in HSE06's gap of 7.40 eV on r²SCAN's structure, has (+1/0) at 0.84 eV; (0/−2) at 7.22 eV. That study's energy at a charge of +1 isn't plain r²SCAN's, whose self-interaction tends to spread a carrier. The trapped hole's energy is taken from its orbital, as calculated in the same structure without that carrier. Not all of that study's levels are settled.", "These further numbers aren't settled. By HSE06's own states, at +2, +1, 0, −1 and −2, (+1/0) lies 0.09 eV above the valence-band top, and (0/−2) lies 0.32 eV below the conduction-band bottom."]}, "run_times": {"this_property": ["Our DFT code, r²SCAN single point (40 atoms, 32 k-points): 21 s on 4 vCPUs (AMD EPYC 7R32).", "Our DFT code, HSE06 single point with band energies (40 atoms, 3×3×3 k-mesh, bands at 4 k-points): 71 s on 16 vCPUs (AMD EPYC 9R45).", "Our DFT code, r²SCAN single point with band energies (40 atoms, 54 k-points, bands at 4 k-points): 31 s on 4 vCPUs (AMD EPYC 7R43).", "Our DFT code, r²SCAN DFPT Γ-point phonons, permittivity and Born charges with their ground state (40 atoms, 32 k-points, further k-points of its own for the field's response): 69 s on 16 vCPUs (AMD EPYC).", "pydefect, finite-size charge corrections, 38 runs: 2 to 3 s each on 4 vCPUs, summing to 82 s.", "Its runs, timed or not, include those on the perfect crystal, and the semilocal search for the defect's structures."]}}